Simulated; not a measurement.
{"formula": "FeNi", "space_group": "P4/mmm", "property": "plasma frequency and Fermi velocity", "method": {"name": "r²SCAN", "program": "The DFT code and BoltzTraP2 26.3.1", "known_error": "In our tests on 28 metals, its plasma frequencies missed the measured ones by 13% in the median and were mostly too high, most of all in the magnets Fe and FeSn, at 1.7 and 2.6 times the measured."}, "notes": ["BoltzTraP2 interpolated the bands from 735 irreducible k-points. The sums over the Fermi surface are at 300 K, without spin–orbit coupling. The plasma frequency is Drude's, unscreened. All electrons are taken to have one mean free path λ, which isn't calculated. Correlations that make electrons heavier are left out.", "These are the figures of the magnetic order that is given, and can change much with that order.", "The remaining notes are on the crystal's structure and ground state.", "r²SCAN can give a metal moments that are too large, or that the real one lacks, and can choose the wrong order."], "structure": {"cell": {"a": 2.513, "c": 3.533}, "sites": [["Fe", "1a", 0, 0, 0], ["Ni", "1d", 0.5, 0.5, 0.5]], "relaxed_in": "r²SCAN", "starting_structure": "a measured one from the Crystallography Open Database"}, "values": {"plasma_frequency_eV": 7.41, "rms_fermi_velocity_1e5_m_per_s": 6.2, "resistivity_times_mean_free_path_1e-16_ohm_m2": 6.51, "lowest_plasma_frequency_eV": 7.18, "highest_plasma_frequency_eV": 7.52, "resistivity_times_mean_free_path_along_best_axis_1e-16_ohm_m2": 6.12, "resistivity_times_mean_free_path_along_worst_axis_1e-16_ohm_m2": 7.44, "spin_polarisation_of_current_percent": 38}, "ground_state": {"method": "r²SCAN", "program": "dft", "energy_above_hull_meV_per_atom": 0, "magnetic_order": "ferromagnetic"}, "notes_on_the_results": {"notes": ["The plasma frequency is 7.52 eV in the ab plane and 7.18 along c, with a root mean square of 7.41.", "The resistivity times λ is 6.12 × 10⁻¹⁶ Ω m² in the ab plane and 7.44 along c, with a harmonic mean of 6.51.", "The mean plasma frequency is 6.16 eV for the majority spin and 4.12 eV for the minority spin, which add in squares. In these sums the two spins have 0.13 and 0.48 states per eV and atom, with root-mean-square velocities of 11.0 and 3.90 × 10⁵ m/s. With one relaxation time, the current's spin polarisation is 38%, in favour of the majority spin."]}, "run_times": {"this_property": ["r²SCAN single point with band energies, 3 runs (2 atoms, 8,788 k-points, spin-polarised): from 30 s (bands at 275 k-points) to 44 s (bands at 320 k-points) on 4 vCPUs, summing to 1.8 min.", "BoltzTraP2, band interpolation and Boltzmann transport, 2 runs (2 atoms, 6 bands): 14 s (735 irreducible k-points) and 15 s (275 irreducible k-points) on 4 vCPUs (Intel Xeon).", "Together these used 9.1 vCPU-minutes."]}}